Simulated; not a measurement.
{"material": "amorphous SiO₂/largely crystalline HfO₂ with an oxide layer of 75% Ra and 25% Ta", "family": "dipole layers between amorphous silica and largely crystalline hafnia", "design": {"dopant": "Ra", "codopant": "Ta", "share": 25}, "added_cations_1e14_per_cm2": {"Ra": 5.44, "Ta": 1.81}, "method": "Learned potentials made this structure. NEP89 quenched the two films, and PET-MAD relaxed them, and then, with every mass set to 25 u, melted the middle of the stack at 5000 K, held it at 3200 K for 4.5 ps, cooled it to 1400 K in 9 ps and then to 100 K, and relaxed it. r²SCAN at 500 eV (PAW, Γ point, dipole correction) then relaxed it for up to 12 steps, towards 0.12 eV/Å. Atoms tagged 0 stayed where the potentials put them, and those tagged 2 moved as one body. The undoped stacks' and crystalline oxides' values were calculated beforehand in the DFT code, with the same PAW files. A threshold shift is the vacuum step of a blank, which is the same stack with a layer of HfO₂, less this stack's.", "check_against_measurements": "This method missed its check: for six elements, differences between mean shifts were 0.32 V off, where 0.25 was allowed and predicting no change gives 0.44. That supports a large change's direction, and not its size. The other quantities are unchecked. No measured shift was compared for Ra.", "limits": "There is no silicon channel, gate metal or fixed charge, and the layer was put at the interface by hand. The potentials have no explicit long-range electrostatics. PET-MAD's energies favour large dipoles more than r²SCAN's do, so it probably exaggerates differences between layers. The slab's free faces can set its gap. The melt's height is fixed by an assumed volume for each oxide, which the added thickness mostly repeats.", "note": "This is one small glass. Its step scatters from glass to glass by 0.6 to 1.2 V, depending on the layer, so only the mean of many is a prediction. A state's shares are as the DFT code divides it among the atoms, and another division would give other shares.", "zero_of_the_shifts": "The blank only adds HfO₂ to HfO₂, which should shift nothing, yet its vacuum step lies 0.26 ± 0.05 V from that of the stack with no layer, for an unknown cause. So the zero of these shifts is unsure by about that much, and those from the blank were mostly more negative than the measured ones.", "threshold_shift_of_all_cells_V": {"mean": -0.951, "standard_error": 0.089, "cells": 128, "mean_from_the_stack_with_no_layer": -0.686}, "r2SCAN": {"vacuum_step_hafnia_less_silica_eV": -1.442, "slab_gap_eV": 3.644, "highest_filled_state_shares": {"O": 0.94, "Si": 0.05, "Hf": 0.0, "Ra": 0.01, "Ta": 0.0}, "lowest_empty_state_shares": {"O": 0.43, "Si": 0.0, "Hf": 0.57, "Ra": 0.0, "Ta": 0.0}, "threshold_shift_V": -0.129, "largest_force_left_eV_per_angstrom": 1.384, "dopants": {"Ra": {"effective_coordination_number": 6.03, "oxygen_bond_angstrom": 2.843, "share_of_its_oxygens_on_Si": 0.3, "share_of_its_oxygens_on_Hf": 0.59}, "Ta": {"effective_coordination_number": 4.37, "oxygen_bond_angstrom": 1.89, "share_of_its_oxygens_on_Si": 0.12, "share_of_its_oxygens_on_Hf": 0.38}}, "Si_O_Si_bridges": 45, "oxygens_on_one_Si": 6, "O_O_bonds": 0}, "structure_from_the_learned_potentials": {"cell_angstrom": [10.5, 10.5, 30.0], "elements": "O Si Si O O Si Si O O Si O O O O O O Si Si O O O O O Si O O O O O Si O O Si Si Si O O O O O Si O Si O O Si O Si O O O O O O Si Si Si O Si O Si O O O O O Si Si Si O O O O O O O Hf O O Hf Hf O Hf O Hf O O Hf O O O Hf O O Hf O Hf O O Hf O O O O Hf O O O Hf Hf O O O Hf O Hf O Hf O O O Hf O Hf O Hf O O O Hf O O Hf O O Hf O Hf O O O Hf O O Ra O Ta Ra O O Ta O O O Ra Ra Ra O O Ra O O O", "tags": "0111011010010010000011001111000001011000110100110100011000110100110110001221211212112121121222211112112222122112222121112112211212111221221121221111111111111111111", "positions_angstrom": [[3.617, 1.126, 7.359], [3.476, 0.937, 10.886], [6.202, 1.227, 10.489], [7.457, 0.585, 9.736], [2.63, 7.328, 5.532], [8.451, 4.603, 12.396], [0.049, 3.07, 13.965], [6.095, 4.151, 5.769], [0.412, 1.964, 12.758], [1.507, 3.139, 6.155], [9.418, 0.23, 5.986], [2.048, 8.352, 9.954], [2.141, 4.634, 5.916], [0.182, 6.115, 5.978], [6.15, 2.812, 10.104], [10.441, 2.784, 5.823], [6.279, 2.517, 5.96], [1.749, 6.162, 6.308], [7.219, 9.412, 6.838], [8.988, 1.961, 7.909], [1.631, 7.838, 12.294], [3.675, 2.162, 11.841], [2.459, 2.173, 5.258], [8.832, 9.543, 6.939], [5.953, 7.62, 14.802], [4.844, 0.47, 10.087], [9.552, 7.599, 10.852], [9.768, 7.918, 13.46], [9.32, 8.074, 6.542], [2.61, 7.685, 8.628], [4.846, 8.746, 6.299], [6.202, 2.205, 7.558], [6.778, 5.261, 6.76], [10.026, 0.884, 11.927], [9.443, 6.507, 6.914], [9.807, 1.359, 10.394], [7.453, 5.648, 13.183], [1.699, 2.822, 7.75], [9.465, 6.393, 8.546], [7.808, 2.2, 5.508], [10.46, 8.264, 12.067], [4.394, 7.837, 11.209], [3.26, 8.761, 6.076], [8.767, 5.104, 10.893], [5.09, 1.649, 5.243], [9.194, 1.832, 6.284], [2.529, 1.455, 9.682], [2.844, 8.502, 11.35], [9.324, 9.931, 8.437], [6.876, 6.691, 10.262], [3.969, 6.852, 8.942], [2.619, 8.9, 7.553], [6.53, 4.688, 8.26], [2.998, 10.075, 11.709], [7.346, 1.741, 13.12], [3.077, 2.262, 8.386], [6.088, 8.315, 7.205], [6.265, 6.781, 6.715], [8.613, 6.5, 10.041], [1.416, 3.663, 14.589], [3.602, 1.123, 5.728], [6.738, 1.633, 14.588], [8.343, 5.433, 6.415], [1.749, 6.509, 7.916], [6.284, 1.059, 12.1], [7.669, 3.2, 12.504], [5.746, 3.326, 8.636], [8.926, 0.864, 9.114], [5.319, 7.337, 9.879], [5.972, 8.356, 8.838], [3.092, 10.142, 5.225], [4.138, 3.494, 8.486], [0.605, 4.311, 19.855], [0.393, 7.912, 22.751], [0.442, 9.663, 24.706], [9.977, 9.957, 20.543], [1.807, 9.661, 23.231], [2.074, 9.596, 21.186], [4.32, 6.071, 20.57], [7.056, 2.654, 23.25], [9.257, 8.117, 21.13], [5.645, 0.909, 22.761], [8.261, 0.92, 20.53], [2.155, 2.576, 21.164], [9.648, 4.406, 24.342], [8.004, 8.564, 17.458], [8.5, 9.659, 24.771], [9.216, 4.197, 20.801], [4.641, 3.421, 20.264], [8.168, 4.404, 22.963], [3.157, 0.895, 19.543], [7.056, 6.156, 23.249], [3.243, 9.659, 24.766], [8.502, 6.159, 24.771], [1.807, 2.66, 23.228], [4.631, 8.856, 19.632], [3.265, 7.905, 20.659], [0.098, 9.122, 16.426], [6.139, 0.785, 19.854], [7.059, 9.656, 23.245], [2.611, 5.063, 18.611], [2.048, 7.804, 19.082], [5.686, 2.655, 24.722], [5.641, 4.404, 22.763], [1.806, 6.161, 23.231], [2.922, 7.912, 22.947], [9.675, 7.788, 19.12], [8.171, 7.906, 22.958], [9.646, 7.908, 24.341], [6.052, 5.335, 19.962], [8.323, 0.449, 18.538], [5.642, 7.9, 22.762], [8.501, 2.654, 24.775], [9.648, 0.908, 24.34], [5.687, 6.153, 24.722], [2.811, 4.431, 20.536], [0.391, 4.41, 22.75], [4.529, 1.496, 20.73], [5.651, 10.178, 17.306], [6.613, 7.084, 18.951], [0.443, 2.661, 24.707], [0.721, 6.264, 19.254], [0.8, 0.475, 18.464], [4.389, 4.409, 24.343], [5.686, 9.657, 24.712], [9.833, 9.575, 18.107], [1.946, 6.216, 21.144], [2.925, 0.909, 22.945], [9.9, 2.143, 20.411], [4.39, 7.908, 24.343], [9.845, 6.202, 20.88], [7.337, 6.065, 21.25], [1.181, 0.81, 20.407], [2.92, 4.413, 22.947], [0.442, 6.159, 24.708], [6.443, 9.297, 18.837], [0.396, 0.914, 22.749], [4.391, 0.908, 24.342], [7.76, 5.791, 16.121], [7.555, 9.403, 20.988], [8.173, 0.907, 22.955], [8.296, 6.524, 17.921], [3.244, 2.66, 24.758], [3.244, 6.162, 24.763], [8.095, 9.381, 14.857], [3.295, 3.208, 16.738], [6.469, 5.92, 14.782], [6.584, 2.201, 17.168], [3.109, 6.471, 16.302], [8.66, 0.78, 12.841], [3.84, 4.947, 17.059], [5.073, 4.742, 15.232], [5.479, 4.83, 17.985], [9.839, 4.409, 13.223], [0.763, 6.462, 15.007], [3.748, 2.42, 14.152], [3.101, 9.441, 17.308], [9.615, 2.482, 15.126], [8.155, 4.717, 19.104], [0.564, 2.929, 17.31], [0.082, 9.876, 11.855], [7.524, 2.761, 21.133], [10.26, 5.846, 17.529]]}, "structure_after_r2SCAN": {"cell_angstrom": [10.5, 10.5, 30.0], "elements": "O Si Si O O Si Si O O Si O O O O O O Si Si O O O O O Si O O O O O Si O O Si Si Si O O O O O Si O Si O O Si O Si O O O O O O Si Si Si O Si O Si O O O O O Si Si Si O O O O O O O Hf O O Hf Hf O Hf O Hf O O Hf O O O Hf O O Hf O Hf O O Hf O O O O Hf O O O Hf Hf O O O Hf O Hf O Hf O O O Hf O Hf O Hf O O O Hf O O Hf O O Hf O Hf O O O Hf O O Ra O Ta Ra O O Ta O O O Ra Ra Ra O O Ra O O O", "tags": "0111011010010010000011001111000001011000110100110100011000110100110110001221211212112121121222211112112222122112222121112112211212111221221121221111111111111111111", "positions_angstrom": [[3.617, 1.126, 7.359], [3.569, 0.927, 11.001], [6.288, 1.302, 10.577], [7.586, 0.728, 9.833], [2.63, 7.328, 5.532], [8.866, 4.56, 12.261], [0.67, 3.067, 13.811], [6.095, 4.151, 5.769], [0.79, 1.808, 12.689], [1.507, 3.139, 6.155], [9.418, 0.23, 5.986], [2.046, 8.342, 9.945], [2.141, 4.634, 5.916], [0.182, 6.115, 5.978], [6.123, 2.868, 10.131], [10.441, 2.784, 5.823], [6.279, 2.517, 5.96], [1.749, 6.162, 6.308], [7.219, 9.412, 6.838], [8.988, 1.961, 7.909], [1.717, 7.756, 12.272], [3.758, 2.018, 12.098], [2.459, 2.173, 5.258], [8.832, 9.543, 6.939], [7.471, 8.216, 14.925], [4.969, 0.46, 10.232], [9.608, 7.477, 10.931], [9.98, 7.718, 13.593], [9.32, 8.074, 6.542], [2.61, 7.685, 8.628], [4.846, 8.746, 6.299], [6.202, 2.205, 7.558], [6.778, 5.261, 6.76], [10.298, 0.835, 11.869], [9.443, 6.507, 6.914], [10.077, 1.246, 10.315], [8.185, 5.882, 12.924], [1.699, 2.822, 7.75], [9.465, 6.393, 8.546], [7.808, 2.2, 5.508], [10.531, 8.131, 12.127], [4.426, 7.775, 11.203], [3.26, 8.761, 6.076], [8.937, 4.93, 10.67], [5.09, 1.649, 5.243], [9.194, 1.832, 6.284], [2.679, 1.499, 9.751], [2.882, 8.472, 11.317], [9.324, 9.931, 8.437], [6.916, 6.639, 10.239], [3.969, 6.852, 8.942], [2.619, 8.9, 7.553], [6.53, 4.688, 8.26], [3.026, 10.02, 11.676], [7.63, 1.818, 13.102], [3.077, 2.262, 8.386], [6.088, 8.315, 7.205], [6.265, 6.781, 6.715], [8.667, 6.412, 10.047], [2.051, 3.76, 14.277], [3.602, 1.123, 5.728], [7.241, 1.733, 14.614], [8.343, 5.433, 6.415], [1.749, 6.509, 7.916], [6.44, 1.249, 12.172], [7.844, 3.331, 12.526], [5.746, 3.326, 8.636], [9.028, 0.876, 9.133], [5.356, 7.302, 9.869], [5.972, 8.356, 8.838], [3.092, 10.142, 5.225], [4.138, 3.494, 8.486], [2.427, 4.447, 19.63], [2.365, 8.054, 22.585], [2.413, 9.806, 24.54], [11.936, 10.122, 20.357], [3.779, 9.804, 23.065], [4.01, 9.777, 21.027], [6.184, 6.229, 20.449], [9.028, 2.797, 23.083], [11.232, 8.298, 20.947], [7.617, 1.052, 22.595], [10.181, 1.089, 20.323], [4.089, 2.737, 20.998], [11.62, 4.548, 24.175], [9.862, 8.763, 17.435], [10.472, 9.801, 24.605], [11.052, 4.384, 20.584], [6.543, 3.584, 20.127], [10.139, 4.547, 22.796], [5.097, 1.056, 19.379], [9.028, 6.298, 23.083], [5.215, 9.802, 24.599], [10.474, 6.301, 24.605], [3.779, 2.803, 23.062], [6.488, 8.994, 19.43], [5.1, 8.079, 20.423], [1.812, 9.306, 16.174], [8.041, 0.929, 19.721], [9.031, 9.799, 23.078], [4.444, 5.279, 18.469], [3.874, 8.006, 18.885], [7.658, 2.797, 24.555], [7.612, 4.547, 22.597], [3.778, 6.304, 23.064], [4.894, 8.054, 22.781], [11.59, 7.957, 18.947], [10.142, 8.049, 22.791], [11.618, 8.05, 24.175], [7.874, 5.456, 19.79], [10.285, 0.681, 18.358], [7.614, 8.043, 22.596], [10.473, 2.797, 24.608], [11.62, 1.051, 24.174], [7.659, 6.296, 24.556], [4.705, 4.604, 20.336], [2.362, 4.552, 22.583], [6.432, 1.655, 20.581], [7.613, 10.342, 17.147], [8.448, 7.219, 18.843], [2.415, 2.803, 24.54], [2.608, 6.393, 19.028], [2.712, 0.684, 18.237], [6.361, 4.551, 24.177], [7.657, 9.8, 24.546], [11.746, 9.765, 17.94], [3.818, 6.364, 20.976], [4.896, 1.052, 22.779], [11.818, 2.29, 20.237], [6.361, 8.05, 24.177], [11.73, 6.36, 20.689], [9.25, 6.087, 21.082], [3.108, 0.995, 20.167], [4.892, 4.556, 22.781], [2.414, 6.301, 24.541], [8.299, 9.49, 18.716], [2.367, 1.057, 22.583], [6.362, 1.05, 24.175], [9.577, 6.244, 15.962], [9.518, 9.564, 20.847], [10.145, 1.05, 22.788], [10.112, 6.726, 17.801], [5.216, 2.802, 24.592], [5.216, 6.304, 24.596], [9.461, 10.119, 15.151], [4.789, 3.769, 16.17], [8.228, 6.633, 14.647], [8.255, 2.624, 16.914], [4.649, 6.824, 16.163], [8.902, 0.89, 12.705], [5.545, 5.329, 16.777], [6.899, 5.434, 15.259], [7.124, 5.032, 17.876], [10.29, 4.228, 12.958], [1.989, 6.859, 14.889], [4.758, 3.738, 13.448], [5.041, 9.571, 16.915], [10.391, 2.517, 15.123], [9.962, 4.824, 18.897], [2.064, 3.168, 17.04], [0.131, 9.749, 11.963], [9.442, 2.909, 20.986], [12.054, 5.975, 17.37]]}, "run_times": ["melt and quench of 2 cells with the learned potential PET-MAD, 64 runs (163 atoms): 2,093 to 5,482 s each on 4 vCPUs (AMD EPYC, Intel Xeon).", "r²SCAN relaxation, 128 runs (163 atoms): 359 to 2,235 s each on 16 vCPUs (AMD EPYC, Intel Xeon).", "HSE06 single point, 4 runs (163 atoms): 521 to 1,198 s each on 16 vCPUs (AMD EPYC, Intel Xeon)."]}